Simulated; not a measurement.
{"formula": "TaPd8Al2", "space_group": "Immm", "property": "optical response and colour of a metal", "method": {"name": "r²SCAN", "program": "dft", "known_error": "In our tests on 21 metals, its reflectance near 633 nm missed the measured one by 4 percentage points in the median, but by 19 to 28 in copper, TiN and AuAl₂, and in an earlier test by 38 in VN."}, "notes": ["The spectrum is that of independent particles, without local fields or spin–orbit coupling. The free electrons' damping isn't calculated, but taken as 0.1 eV. The transitions between bands are smeared by 0.1 eV, and their lifetimes, which would smooth peaks and dips, are left out.", "A reflectance is a flat surface's at normal incidence, and the colour is that of its mirror reflection in daylight. They and ε are means over polarisations. The film is free-standing and has that mean ε, and the sunlight is AM1.5G. The sphere is far smaller than the wavelength, and a value for a range is a mean over photon energy.", "The lowest plasmon is taken as the first energy at which ε₁ rises through zero with an ε₂ under 2, or under 5 if that zero is sharp."], "structure": {"cell": {"a": 3.983, "b": 6.884, "c": 12.144}, "sites": [["Ta", "2a", 0, 0, 0], ["Pd", "4h", 0, 0.2028, 0.5], ["Pd", "4j", 0.5, 0, 0.1471], ["Pd", "8l", 0, 0.2768, 0.1635], ["Al", "4i", 0, 0, 0.3147]], "relaxed_in": "r²SCAN", "starting_structure": "a calculated one from the Alexandria database"}, "values": {"unscreened_plasma_energy_of_free_electrons_eV": 3.95, "least_unscreened_plasma_energy_over_polarisations_eV": 3.12, "polarisation_of_plasmon_and_onset": "along b", "lowest_plasmon_eV": null, "interband_onset_eV": null, "reflectance_percent": {"450 nm": 58, "550 nm": 57, "633 nm": 57, "650 nm": 57}, "permittivity_at_633_nm": {"ε1": 4.1, "ε2": 28}, "interband_ε2": {"0.5 eV": 42, "0.75 eV": 32, "1 eV": 24, "1.25 eV": 23, "1.5 eV": 27, "2 eV": 27, "3 eV": 20, "5 eV": 6.3}, "colour_CIELAB": {"L*": 80, "a*": 0, "b*": -2, "C*": 2}, "sunlight_absorbed_by_an_opaque_piece_percent": 42, "daylight_through_a_10_nm_film_percent": 16, "width_of_hyperbolic_range_eV": 0.0, "absorption_of_a_small_sphere_in_water_um2_per_um3": {"400 to 700 nm": 10, "700 to 1350 nm": 4.5}, "mean_interband_ε2_from_800_to_2500_nm": 28}, "ground_state": {"method": "r²SCAN", "program": "dft", "energy_above_hull_meV_per_atom": 35, "magnetic_order": "none"}, "notes_on_the_results": {"notes": ["The free electrons' plasma energy is 3.95 eV (3.9 along a, 4.6 along b and 3.1 along c). The plasmon is given for light polarised along b, where the crystal conducts best. That polarisation's ε₁ first rises through zero at 1.12 eV, but with an ε₂ of 16 that is too damped to count as a plasmon. That polarisation has no plasmon up to 24 eV.", "Up to 8 eV, the mean ε₂ of the transitions between bands has a local peak of 30 at 1.8 eV. For light polarised along b, the ε₂ of the transitions between bands is already over 1 at 0.3 eV, the lowest energy that is looked at, so no onset is given.", "At 633 nm, depending on the polarisation, it reflects 54% along a, 57% along b and 60% along c, a contrast of 6 points.", "The absorption of a small sphere of it in water has no strong, clear peak between 0.5 and 5 eV, but rises to 85 μm² per μm³ by 5 eV. The sphere's plasmon needs ε₁ near −3.5 and a small ε₂.", "From 0.66 eV to 1.11 eV, ε₁ is negative for one polarisation and positive for another, and that is the widest of several such stretches. But to count as hyperbolic it has to be larger in size than ε₂ in both, and no such range is 0.05 eV wide. Within that stretch it comes nearest at 1.00 eV, where ε is −2.1 + 26i along a, −9.2 + 18i along b and 14 + 32i along c."]}, "run_times": {"this_property": ["r²SCAN single point with independent-particle optics (11 atoms, 432 k-points, 179 bands, k·p interpolation between the k-points): 4.0 min on 4 vCPUs (AMD EPYC)."]}}